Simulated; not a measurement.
{"formula": "KVO(SO4)2", "space_group": "P2_12_12_1", "property": "effective masses", "method": {"name": "r²SCAN without spin–orbit coupling or phonons, as the bare bands' conductivity masses, averaged over each edge's carriers at 300 K", "program": "The DFT code and BoltzTraP2 26.3.1", "known_error": "We have no test on bands as narrow as its holes', whose masses depend strongly on the functional, and whose real carriers often hop as small polarons, while in our tests the electrons' masses of 12 semiconductors were 8% off HSE06's."}, "notes": ["A carrier's mass is the harmonic mean over directions.", "The distance to the next band is the least at one k-point, among the states within 0.1 eV of the edge.", "A density-of-states mass gives the effective density of states at 300 K, and can lie under the conductivity mass where a band isn't parabolic.", "Values are capped at 50 mₑ. A heavier mass is only rough, and the interpolation's noise can make it far too light.", "The remaining notes are on the crystal's structure and ground state.", "The gap in r²SCAN is typically 20 to 30% too narrow, by our tests."], "caution": "The crystal's structure or ground state is in some doubt; see the notes after the results.", "values": {"electron_mass_mₑ": 2.8, "electron_masses_by_direction_mₑ": {"along a": 0.94, "along c": "over 50", "along b": "over 50"}, "electron_density_of_states_mass_mₑ": 11, "effective_density_of_conduction_states_at_300_K_per_cm3": 9e+20, "conduction_bottom_at": "Γ", "distance_to_the_next_conduction_band_eV": 0.0, "hole_mass_mₑ": 12, "hole_masses_by_direction_mₑ": {"along a": 8.9, "along c": 11, "along b": 23}, "hole_density_of_states_mass_mₑ": 7.8, "effective_density_of_valence_states_at_300_K_per_cm3": 5.5e+20, "valence_top_at": "Γ", "distance_to_the_next_valence_band_eV": 0.0}, "structure": {"cell": {"a": 4.942, "b": 8.849, "c": 16.309}, "sites": [["K", "4a", 0.2721, 0.0795, 0.0535], ["V", "4a", 0.2427, 0.8412, 0.8041], ["S", "4a", 0.2513, 0.241, 0.8085], ["S", "4a", 0.2401, 0.623, 0.0737], ["O", "4a", -0.0388, 0.1537, 0.2294], ["O", "4a", 0.03, 0.0803, 0.3884], ["O", "4a", -0.0158, 0.3214, 0.7948], ["O", "4a", 0.0587, 0.4198, 0.6418], ["O", "4a", 0.2403, 0.6731, 0.8312], ["O", "4a", 0.2565, 0.7815, 0.0569], ["O", "4a", 0.2972, 0.2368, 0.8959], ["O", "4a", 0.2558, 0.0981, 0.7653], ["O", "4a", 0.2164, 0.4806, 0.5067]], "relaxed_in": "r²SCAN", "starting_structure": "a measured one from the Crystallography Open Database"}, "ground_state": {"method": "r²SCAN", "program": "dft", "energy_above_hull_meV_per_atom": 0, "magnetic_order": "none"}, "notes_on_the_results": {"notes": ["Electrons, whose edge lies at Γ: 0.94 mₑ along a, 400 along c and 1300 along b, with a harmonic mean of 2.80. Their density-of-states mass, with all bands and valleys, is 10.9 mₑ. Two bands meet at the edge, to within 5 meV.", "The remaining notes are on the crystal's structure and ground state.", "The crystal's relaxation moved far from the starting structure."]}, "run_times": {"this_property": ["r²SCAN single point with band energies, 5 runs (52 atoms, 12 k-points): from 20 s (bands at 24 k-points) to 4.1 min (bands at 320 k-points) on 16 vCPUs (AMD EPYC), summing to 12 min.", "r²SCAN single point with band energies (52 atoms, 12 k-points, bands at 1 k-point): 26 s on 4 vCPUs (AMD EPYC).", "BoltzTraP2, band interpolation and Boltzmann transport (52 atoms, 18 bands, 240 irreducible k-points): 7 s on 4 vCPUs (AMD EPYC).", "Together these used 3.1 vCPU-hours."]}}